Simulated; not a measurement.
{"formula": "AgPdSbSe3", "space_group": "P2_12_12_1", "property": "effective masses", "method": {"name": "r²SCAN+rVV10 without spin–orbit coupling or phonons, as the bare bands' conductivity masses, averaged over each edge's carriers at 300 K", "program": "The DFT code and BoltzTraP2 26.3.1", "known_error": "In our tests against HSE06 with spin–orbit coupling, r²SCAN's mean masses were 8% off for the electrons of 12 semiconductors and 13% off for the holes of nine, which were mostly too light."}, "notes": ["A carrier's mass is the harmonic mean over directions.", "The distance to the next band is the least at one k-point, among the states within 0.1 eV of the edge.", "Spin–orbit coupling on its heavy atoms can change the masses markedly.", "Coordinates of k are in the reciprocal axes of the conventional cell.", "The remaining notes are on the crystal's structure and ground state.", "r²SCAN+rVV10 puts Cu's and Ag's filled d levels too high, so such a compound's gap is typically 0.6 to 1.1 eV too narrow, and can close."], "caution": "The crystal's structure or ground state is in some doubt; see the notes after the results.", "structure": {"cell": {"a": 4.88, "b": 8.28, "c": 14.028}, "sites": [["Ag", "4a", 0.0488, 0.1841, 0.4493], ["Pd", "4a", 0.0247, 0.5944, 0.7402], ["Sb", "4a", 0.0597, 0.1801, 0.1324], ["Se", "4a", 0.1987, 0.1015, 0.9197], ["Se", "4a", 0.2422, 0.3336, 0.7076], ["Se", "4a", 0.3023, 0.444, 0.4012]], "relaxed_in": "r²SCAN+rVV10", "starting_structure": "a calculated one from the Open Quantum Materials Database"}, "values": {"electron_mass_mₑ": 0.51, "electron_masses_by_direction_mₑ": {"along b": 0.38, "along a": 0.62, "along c": 0.64}, "electron_density_of_states_mass_mₑ": 0.74, "effective_density_of_conduction_states_at_300_K_per_cm3": 1.6e+19, "conduction_bottom_at": "near k = (0.33, 0, 0)", "distance_to_the_next_conduction_band_eV": 0.37, "hole_mass_mₑ": 0.98, "hole_masses_by_direction_mₑ": {"along a": 0.61, "along c": 1.1, "along b": 1.9}, "hole_density_of_states_mass_mₑ": 2.4, "effective_density_of_valence_states_at_300_K_per_cm3": 9.6e+19, "valence_top_at": "near k = (0.38, 0.2, 0)", "distance_to_the_next_valence_band_eV": 0.0}, "ground_state": {"method": "r²SCAN+rVV10", "program": "dft", "energy_above_hull_meV_per_atom": 22, "magnetic_order": "none"}, "notes_on_the_results": {"notes": ["The remaining notes are on the crystal's structure and ground state.", "The crystal's relaxation moved far from the starting structure."]}, "run_times": {"this_property": ["r²SCAN+rVV10 single point with band energies, 7 runs (24 atoms, 48 k-points): from 19 s (bands at 2 k-points) to 4.0 min (bands at 320 k-points) on 16 vCPUs (AMD EPYC), summing to 16 min.", "BoltzTraP2, band interpolation and Boltzmann transport (24 atoms, 8 bands, 727 irreducible k-points): 24 s on 4 vCPUs (AMD EPYC).", "Together these used 4.2 vCPU-hours."]}}